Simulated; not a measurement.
{"formula": "ZrMo2O8", "space_group": "C2/m", "property": "electric field gradients and quadrupole couplings", "method": {"name": "r²SCAN+rVV10", "program": "dft", "known_error": "In our tests on 74 crystals, 83 quadrupole couplings of various elements lay typically 10% from the measured ones, and within 25% four times in five, though small ones can be far off."}, "notes": ["The gradients are for atoms at rest. Vzz is the tensor's principal value of largest size. A coupling is the size of eQVzz/h, for the isotope's tabulated quadrupole moment Q (Stone, IAEA, INDC(NDS)-0833, 2021). A site's number counts its element's sites in the structure's order.", "The remaining notes are on the crystal's structure and ground state.", "In a wide-gap oxide of Ti, V, Nb, Ta, Mo or W, the gap in r²SCAN+rVV10 is typically 0 to 15% below the measured edge of absorption, by our tests."], "caution": "Some of these results are doubtful; see the notes after them.", "structure": {"cell": {"a": 9.713, "b": 6.024, "c": 5.384, "beta": 94.35}, "sites": [["Zr", "2a", 0, 0, 0], ["Mo", "4i", 0.3452, 0, 0.3171], ["O", "4i", 0.1612, 0, 0.2839], ["O", "4i", 0.3882, 0, 0.6324], ["O", "8j", 0.107, 0.2446, 0.8243]], "relaxed_in": "r²SCAN+rVV10", "starting_structure": "a calculated one from the Materials Project"}, "values": {"sites": {"Zr": {"Vzz_1e21_V_per_m2": 3.79, "asymmetry": 0.1, "isotope": "91Zr", "quadrupole_coupling_size_MHz": 16.1, "highest_NQR_line_MHz": 4.83}, "Mo": {"Vzz_1e21_V_per_m2": 8.83, "asymmetry": 0.89, "isotope": "95Mo", "quadrupole_coupling_size_MHz": 4.7, "highest_NQR_line_MHz": 1.27}, "O1": {"Vzz_1e21_V_per_m2": 2.77, "asymmetry": 0.2, "Vzz_axis": "towards a neighbouring Mo", "isotope": "17O", "quadrupole_coupling_size_MHz": 1.71, "highest_NQR_line_MHz": 0.51}, "O2": {"Vzz_1e21_V_per_m2": -1.48, "asymmetry": 0.3, "Vzz_axis": "along b", "isotope": "17O", "quadrupole_coupling_size_MHz": 0.914, "highest_NQR_line_MHz": 0.269}, "O3": {"Vzz_1e21_V_per_m2": 3.45, "asymmetry": 0.31, "Vzz_axis": "towards a neighbouring Mo", "isotope": "17O", "quadrupole_coupling_size_MHz": 2.13, "highest_NQR_line_MHz": 0.628}}}, "ground_state": {"method": "r²SCAN+rVV10", "program": "dft", "energy_above_hull_meV_per_atom": 26, "magnetic_order": "none"}, "notes_on_the_results": {"notes": ["By Löwdin's projections, O1's p orbital along the axis of Vzz holds 1.54 electrons, and the two across it 1.64 each on average; O2's p orbital along the axis of Vzz holds 1.61 electrons, and the two across it 1.55 each on average; O3's p orbital along the axis of Vzz holds 1.54 electrons, and the two across it 1.66 each on average. These counts move charge from anions to cations, so they compare only between sites with like neighbours, and to about 0.03 electron. So small an imbalance says little about the gradient.", "Where the asymmetry is near 1, Vzz's sign and axis say little.", "The remaining notes are on the crystal's structure and ground state.", "The crystal's relaxation moved far from the starting structure.", "The crystal lies 26 meV per atom above another structure of this formula, a measured one (COD 1540280) in space group C2/c."]}, "run_times": {"this_property": ["r²SCAN+rVV10 single point with electric field gradients (11 atoms, 240 k-points): 14 s on 16 vCPUs (Intel Xeon).", "r²SCAN+rVV10 single point (11 atoms, 240 k-points): 5 s on 16 vCPUs (AMD EPYC).", "Together these used 5.1 vCPU-minutes."]}}